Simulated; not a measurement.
{"formula": "BaMnGa2Ge", "space_group": "P4/mmm", "property": "plasma frequency and Fermi velocity", "method": {"name": "r²SCAN", "program": "The DFT code and BoltzTraP2 26.3.1", "known_error": "In our tests on 28 metals, its plasma frequencies missed the measured ones by 13% in the median and were mostly too high, most of all in the magnets Fe and FeSn, at 1.7 and 2.6 times the measured."}, "notes": ["BoltzTraP2 interpolated the bands from 4200 irreducible k-points. The sums over the Fermi surface are at 300 K, without spin–orbit coupling. The plasma frequency is Drude's, unscreened. All electrons are taken to have one mean free path λ, which isn't calculated. Correlations that make electrons heavier are left out.", "These are the figures of the magnetic order that is given, and can change much with that order.", "The remaining notes are on the crystal's structure and ground state.", "r²SCAN can give a metal moments that are too large, or that the real one lacks, and can choose the wrong order."], "structure": {"cell": {"a": 4.819, "c": 4.758}, "sites": [["Ba", "1a", 0, 0, 0], ["Mn", "1d", 0.5, 0.5, 0.5], ["Ga", "2e", 0, 0.5, 0.5], ["Ge", "1c", 0.5, 0.5, 0]], "relaxed_in": "r²SCAN", "starting_structure": "a calculated one from the Alexandria database"}, "values": {"plasma_frequency_eV": 2.83, "rms_fermi_velocity_1e5_m_per_s": 4.71, "resistivity_times_mean_free_path_1e-16_ohm_m2": 29.7, "lowest_plasma_frequency_eV": 2.56, "highest_plasma_frequency_eV": 3.29, "resistivity_times_mean_free_path_along_best_axis_1e-16_ohm_m2": 22.9, "resistivity_times_mean_free_path_along_worst_axis_1e-16_ohm_m2": 34.8}, "ground_state": {"method": "r²SCAN", "program": "dft", "energy_above_hull_meV_per_atom": 161, "magnetic_order": "antiferromagnetic"}, "notes_on_the_results": {"notes": ["The plasma frequency is 2.56 eV in the ab plane and 3.29 along c, with a root mean square of 2.83. On their own k-mesh, these sums have 0.30 states per eV and atom at the Fermi level.", "The resistivity times λ is 34.8 × 10⁻¹⁶ Ω m² in the ab plane and 22.9 along c, with a harmonic mean of 29.7."]}, "run_times": {"this_property": ["r²SCAN single point with band energies, 15 runs (10 atoms, 432 k-points, spin-polarised): from 13 s (bands at 40 k-points) to 51 s (bands at 1,050 k-points) on 16 vCPUs (AMD EPYC), summing to 9.3 min.", "BoltzTraP2, band interpolation and Boltzmann transport, 5 runs (10 atoms, 6 bands): from 3 s (102 irreducible k-points) to 18 s (1,470 irreducible k-points) on 4 vCPUs (AMD EPYC), summing to 35 s.", "BoltzTraP2, band interpolation and Boltzmann transport (10 atoms, 6 bands, 4,200 irreducible k-points): 74 s on 32 vCPUs (Intel Xeon).", "Together these used 3.2 vCPU-hours."]}}